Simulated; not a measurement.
{"formula": "Cs2Ag2ZrSe2S2", "space_group": "C2", "property": "spin–orbit splittings at the band edges", "method": {"name": "r²SCAN with spin–orbit coupling", "program": "dft", "known_error": "In our tests on 11 semiconductors with no atom heavier than tellurium, r²SCAN's split-off energies were typically 5% under the measured ones (in Carrier and Wei, arXiv:cond-mat/0403409), while its gaps are usually too narrow, and its spin splittings have had only one test against measurement (Sakano et al., arXiv:1205.3005)."}, "notes": ["The bands, and so the gap, were made self-consistent with spin–orbit coupling, with no atom moved.", "Coordinates of k are in the reciprocal axes of the conventional cell.", "The remaining notes are on the crystal's structure and ground state.", "r²SCAN+rVV10 puts Cu's and Ag's filled d levels too high, so such a compound's gap is typically 0.6 to 1.1 eV too narrow, and can close."], "values": {"r²SCAN_gap_without_the_coupling_eV": 2.37, "r²SCAN_gap_with_the_coupling_eV": 2.35, "valence_top_at": "near k = (0.5, 0, −0.5)", "conduction_bottom_at": "zone-boundary point k = (0, 1, 0)", "valence_spin_splitting_meV": 20, "conduction_spin_splitting_meV": 0, "conduction_spin_splitting_coefficient_α_eV_Å": 0.11}, "structure": {"cell": {"a": 6.184, "b": 14.071, "c": 6.176, "beta": 91.24}, "sites": [["Cs", "4c", 0.2442, 0, 0.7297], ["Ag", "2a", 0, 0.24, 0], ["Ag", "2b", 0, 0.742, 0.5], ["Zr", "2a", 0, 0.7434, 0], ["Se", "4c", 0.2417, 0.8491, 0.2383], ["S", "4c", 0.2217, 0.6423, 0.778]], "relaxed_in": "r²SCAN+rVV10", "starting_structure": "a calculated one from the Open Quantum Materials Database"}, "ground_state": {"method": "r²SCAN+rVV10", "program": "dft", "energy_above_hull_meV_per_atom": 23, "magnetic_order": "none"}, "notes_on_the_results": {"notes": ["Without the coupling, neither edge is a threefold level that lies clear of the other bands, so no split-off energy is given.", "Spins at the valence edge: the band's two branches lie 20 meV apart, with their spins roughly along [1 0 3]. The edge is a valley away from the k-points at which time reversal makes them meet, so it has no linear coefficient. Of such points the band comes nearest to the edge at the zone-boundary point k = (0.5, 0.5, −0.5), 8.6 meV lower, near which its branches part by 2αk, with α of 0.09 eV Å roughly along [3 2 −1], under 0.05 roughly along [1 0 3], and next to nothing at right angles to both.", "Spins at the conduction edge: the band's two branches lie within 1 meV of each other. Near the zone-boundary point k = (0, 1, 0) they part by 2αk, with a linear coefficient α of 0.11 eV Å roughly along [2 0 −1], under 0.05 roughly along [1 0 2], and next to nothing at right angles to both. The spins turn the opposite way to k as k goes round the point, in Dresselhaus's pattern. Their component along any one axis makes up at most 87% of their squared length, with each direction of k weighted by its splitting squared. Rashba's pattern makes up 11% of the spins' squared length, with the same weights."]}, "run_times": {"this_property": ["r²SCAN single point, 2 runs (9 atoms): 10 s (32 k-points) and 30 s (144 k-points) on 4 vCPUs (Intel Xeon).", "r²SCAN single point with band energies (9 atoms, 32 k-points, bands at 91 k-points): 19 s on 16 vCPUs (Intel Xeon).", "r²SCAN single point with band energies (9 atoms, 32 k-points, bands at 32 k-points): 44 s on 4 vCPUs (Intel Xeon).", "r²SCAN+SOC single point with band energies (9 atoms, 32 k-points, with a search for the band edges over many further k-points): 1.9 min on 16 vCPUs (Intel Xeon).", "Together these used 41 vCPU-minutes."]}}